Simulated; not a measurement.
{"formula": "LaCu2", "space_group": "P6/mmm", "property": "surface energy and work function", "of": {"face": "(0 0 0 1)", "terminations": ["2 Cu, with La at 1.94 Å beneath it as cut", "La, with 2 Cu at 1.94 Å beneath it as cut"]}, "method": {"name": "r²SCAN on a slab", "program": "dft", "known_error": "In our r²SCAN tests, work functions were 0.2 eV too low on average and up to 0.7 (37 faces of 16 crystals), and five elements' mean surface energies within 21% of measurement; compounds' are untested."}, "notes": ["The surface stress is rough: in our test on one face of a metal, it went from 0.8 to 1.9 N/m with the mesh and the thickness.", "The cut breaks 37.5 La–Cu (3.15 Å) and 6.3 La–La (3.87 Å) bonds per nm², for the two new faces together.", "The slab's two sides differ, so its energy and stress are their means, and any pair of numbers is in the order of the terminations.", "The slab is bare and stoichiometric. A learned potential (PET-OMat) chose its cut and starting positions, from which r²SCAN relaxed it, with its middle held. A reconstruction may have been missed, and no other thickness was tried."], "structure": {"cell": {"a": 4.297, "c": 3.872}, "sites": [["La", "1a", 0, 0, 0], ["Cu", "2d", "1/3", "2/3", 0.5]], "relaxed_in": "r²SCAN", "starting_structure": "a measured one from the Crystallography Open Database", "slab": {"atoms": 12, "thickness_A": 15.5, "surface_cell": {"a": 4.3, "b": 4.3, "gamma": 120.0}}}, "values": {"mean_surface_energy_J_per_m2": 1.14, "work_function_eV": [4.28, 2.79], "mean_tensile_surface_stress_averaged_over_directions_N_per_m": 0.4, "outer_atoms_move_out_from_slab_middle_A": [{"Cu": -0.1}, {"La": -0.24}]}, "ground_state": {"method": "r²SCAN", "program": "dft", "energy_above_hull_meV_per_atom": 0, "magnetic_order": "none"}, "run_times": {"this_property": ["The learned potential PET-OMat, first guess at the structure, which DFT may not use (3 atoms): 9 s on 4 vCPUs (Intel Xeon).", "The learned potential PET-OMat, screening and relaxations of candidate slabs, 3 runs (at most 112 atoms): from 23 s (1 face) to 99 s (12 faces) on 16 vCPUs, summing to 2.5 min.", "r²SCAN relaxation in a fixed cell, 3 runs (cell with vacuum): from 10 s (12 atoms, 90 k-points, 4 steps) to 39 s (18 atoms, 81 k-points, 5 steps) on 16 vCPUs, summing to 66 s.", "r²SCAN single point, 2 runs (cell with vacuum): 26 s (12 atoms, 182 k-points) and 64 s (18 atoms, 169 k-points) on 16 vCPUs (Intel Xeon).", "r²SCAN single point, 4 runs: from 5 s (3 atoms, 2,873 k-points) to 41 s (3 atoms, 4,225 k-points) on 4 vCPUs (AMD EPYC), summing to 85 s.", "Together these used 87 vCPU-minutes.", "These runs were for 3 cuts of its faces together."]}}